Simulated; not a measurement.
{"formula": "Zr6Fe2N", "space_group": "P2_1/c", "property": "Bader charges", "method": {"name": "r²SCAN, with Bader's analysis of the density", "program": "our DFT code", "known_error": "In our tests on over 100 crystals, our DFT code's and VASP's mean charges of an element differed by 0.01 e in the median, and by about 0.3 e at most, in perchlorates, where our DFT code's match a calculation with all the electrons."}, "notes": ["Sites are numbered by element in the order of the structure's list, and are given only where an element's atoms differ by 0.05 e or more.", "A Bader charge is not an oxidation state: in a salt it's usually smaller, and in an alloy it also counts how the atoms share the space.", "Our own script averages the atoms' charges, and gives any maximum of the density on a bond between two like atoms of a non-metal or metalloid to those atoms.", "Electrons between the atoms, as in an electride, count as an atom's unless the density has a maximum there.", "The remaining notes are on the crystal's structure and ground state.", "r²SCAN can give a metal moments that are too large, or that the real one lacks, and can choose the wrong order."], "structure": {"cell": {"a": 5.885, "b": 6.276, "c": 10.554, "beta": 122.37}, "sites": [["Zr", "4e", 0.1161, 0.0378, 0.2428], ["Zr", "4e", 0.235, 0.6838, 0.0594], ["Zr", "4e", 0.3742, 0.1783, 0.0596], ["Fe", "4e", 0.3068, 0.0985, 0.7616], ["N", "2a", 0, 0, 0]], "relaxed_in": "r²SCAN", "starting_structure": "a calculated one from the Alexandria database"}, "values": {"mean_charges_e": {"Zr": 1.03, "Fe": -2.14, "N": -1.92}, "charges_of_unlike_sites_e": {"Zr1": 1.06, "Zr2": 0.96, "Zr3": 1.08}, "mean_basin_volumes_Å3": {"Zr": 17.7, "Fe": 23.2, "N": 12.2}}, "ground_state": {"method": "r²SCAN", "program": "our DFT code", "energy_above_hull_meV_per_atom": 100, "magnetic_order": "antiferromagnetic"}, "run_times": {"this_property": ["Our DFT code, r²SCAN single point with Bader charges (36 atoms, 144 k-points, spin-polarised): 3.3 min on 16 vCPUs (Intel Xeon)."]}}